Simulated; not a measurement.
{"material": "amorphous Sc₀.₉Al₀.₁O₁.₅ on Ge", "family": "amorphous insulators on silicon, germanium and other cubic channels", "design": {"channel": "Ge", "host": "Sc", "guest": "Al", "share": 0.1, "nitrogen": 0}, "what": "one periodic stack of amorphous Sc₀.₉Al₀.₁O₁.₅ and Ge(001), with two interfaces", "formula": "Al5Sc47Ge88O94", "method": "A stack is periodic, with two abrupt interfaces on Ge(001), and has no native oxide, interlayer, hydrogen or fixed charge. The insulator has just enough extra anions to take the electrons of the faces' cut bonds. The insulator was melted and quenched between the faces by the learned potential PET-MAD, with every mass set to 25 u, under restraints that keep the channel whole, its back bonds free of anions, the anions apart and the film unpolarised. Then r²SCAN relaxed it for up to about eight steps at one k-point, with the channel's inner planes held, and lined up the two sides by the potentials at their atoms. The insulator's edges are medians over 6 cells of the glass alone, which PET-MAD quenched and r²SCAN relaxed. They are from PBE0 with 1/ε∞ of exact exchange, in one snapshot of PET-MAD's zero-point and 300 K vibrations. The channel's edges are HSE06's at r²SCAN's lattice, with the valence edge raised as spin–orbit coupling raises r²SCAN's. The code is our DFT code, but for the channel's lattice and spin–orbit shift and the glass's ε∞, which are VASP's.", "check_against_measurements": {"summary": "This method failed its check, against internal photoemission from one group on 12 channels and photoemission from seven groups on silicon. Between channels, a change in the insulator's conduction edge over the channel's valence edge was 0.68 eV off (root mean square), where 0.5 was allowed and predicting no change gives 0.70. A change of insulator was 0.69 eV off for electrons, against 0.64, and 0.87 for holes, against 0.92. Without silica, both were about twice as far off as predicting no change. Against internal photoemission, the conduction edges of insulators other than silica lay 0.5 eV too low on silicon, on average, and 0.5 eV too high on germanium. Barriers for holes were 0.7 eV too high on average, and Al₂O₃'s and HfO₂'s on silicon 0.9 to 2.3 eV too high. Nine of the alloy channels weren't compared, SiGe among them. The channel's gap, which the barrier for electrons subtracts, is unchecked, as are the density, the permittivity and the bonds.", "properties": {}}, "caveats": ["The potential feels no long-range field, and it sets where the ions near the interface end up, and so the interface's dipole. Melting eight pairs again in r²SCAN moved their mean barriers by up to 0.7 eV, and the standard errors leave that out.", "A stack has a gap if r²SCAN gives it over 0.3 eV at its one k-point. The others are averaged in, and the mean is unsound if they are the majority.", "By our own rule, a cell is partly crystallised if its cations' strongest Bragg peak is over half a perfect crystal's. Glassy ones have 0.15 to 0.4 of it, and some lie between.", "The hybrid's gaps of these glasses can miss those of real films by about 2 eV either way. Silica's is 9.9 eV against a measured 8.9 (Afanas'ev and Stesmans, 2000)."], "this_stack": {"electron_barrier_ev": 2.871, "hole_barrier_ev": 2.47, "r2scan_gap_at_one_k_point_ev": 0.846}, "mean_of_all_stacks": {"electron_barrier_ev": 2.699, "hole_barrier_ev": 2.643, "percent_with_a_gap": 100.0}, "partly_crystallised": false, "strongest_bragg_peak_of_the_cations": 0.204, "mean_atom_of_the_channel_faces": {"bonds_to_insulator_anions": 1.938, "bonds_to_insulator_cations": 0.0, "bonds_along_the_face": 0.125, "share_with_under_four_bonds": 0.0}, "largest_force_left_ev_angstrom": 0.092, "quench_ps": 14.1, "structure_from_learned_potential": {"lattice_angstrom": [[11.361, 0.0, 0.0], [0.0, 11.361, 0.0], [0.0, 0.0, 30.796]], "sites_fractional": [["Ge", 0.0179, 0.0224, 0.4668], ["Ge", 0.2278, 0.2381, 0.4682], ["Ge", 0.0483, 0.5224, 0.4598], ["Ge", 0.2407, 0.7531, 0.4662], ["Ge", 0.5212, 0.0002, 0.4587], ["Ge", 0.7333, 0.2087, 0.4755], ["Ge", 0.5412, 0.5355, 0.4637], ["Ge", 0.7473, 0.7347, 0.4524], ["Ge", 0.1418, 0.3767, 0.4138], ["Ge", 0.3753, 0.1272, 0.4214], ["Ge", 0.1204, 0.8775, 0.418], ["Ge", 0.3891, 0.6419, 0.419], ["Ge", 0.637, 0.37, 0.4239], ["Ge", 0.8761, 0.128, 0.4202], ["Ge", 0.6346, 0.8766, 0.4097], ["Ge", 0.889, 0.6155, 0.4143], ["Ge", 0.0015, 0.2545, 0.3714], ["Ge", 0.2521, 0.0017, 0.3722], ["Ge", 0.0009, 0.7521, 0.3695], ["Ge", 0.2642, 0.5086, 0.3705], ["Ge", 0.5016, 0.2532, 0.3739], ["Ge", 0.7599, 0.006, 0.3688], ["Ge", 0.5023, 0.7564, 0.3675], ["Ge", 0.7544, 0.492, 0.3714], ["Ge", 0.125, 0.125, 0.3228], ["Ge", 0.375, 0.375, 0.3228], ["Ge", 0.125, 0.625, 0.3228], ["Ge", 0.375, 0.875, 0.3228], ["Ge", 0.625, 0.125, 0.3228], ["Ge", 0.875, 0.375, 0.3228], ["Ge", 0.625, 0.625, 0.3228], ["Ge", 0.875, 0.875, 0.3228], ["Ge", 0.0, 0.0, 0.2767], ["Ge", 0.25, 0.25, 0.2767], ["Ge", 0.0, 0.5, 0.2767], ["Ge", 0.25, 0.75, 0.2767], ["Ge", 0.5, 0.0, 0.2767], ["Ge", 0.75, 0.25, 0.2767], ["Ge", 0.5, 0.5, 0.2767], ["Ge", 0.75, 0.75, 0.2767], ["Ge", 0.125, 0.375, 0.2306], ["Ge", 0.375, 0.125, 0.2306], ["Ge", 0.125, 0.875, 0.2306], ["Ge", 0.375, 0.625, 0.2306], ["Ge", 0.625, 0.375, 0.2306], ["Ge", 0.875, 0.125, 0.2306], ["Ge", 0.625, 0.875, 0.2306], ["Ge", 0.875, 0.625, 0.2306], ["Ge", 0.0, 0.25, 0.1845], ["Ge", 0.25, 0.0, 0.1845], ["Ge", 0.0, 0.75, 0.1845], ["Ge", 0.25, 0.5, 0.1845], ["Ge", 0.5, 0.25, 0.1845], ["Ge", 0.75, 0.0, 0.1845], ["Ge", 0.5, 0.75, 0.1845], ["Ge", 0.75, 0.5, 0.1845], ["Ge", 0.125, 0.125, 0.1383], ["Ge", 0.375, 0.375, 0.1383], ["Ge", 0.125, 0.625, 0.1383], ["Ge", 0.375, 0.875, 0.1383], ["Ge", 0.625, 0.125, 0.1383], ["Ge", 0.875, 0.375, 0.1383], ["Ge", 0.625, 0.625, 0.1383], ["Ge", 0.875, 0.875, 0.1383], ["Ge", 0.9975, 0.0035, 0.0921], ["Ge", 0.2533, 0.244, 0.0906], ["Ge", 0.9952, 0.5006, 0.0901], ["Ge", 0.248, 0.7545, 0.0922], ["Ge", 0.4953, 0.0023, 0.0882], ["Ge", 0.7453, 0.2558, 0.0881], ["Ge", 0.502, 0.4986, 0.093], ["Ge", 0.7513, 0.748, 0.0938], ["Ge", 0.1243, 0.3698, 0.0478], ["Ge", 0.3604, 0.1147, 0.0362], ["Ge", 0.145, 0.9005, 0.0469], ["Ge", 0.385, 0.6322, 0.0494], ["Ge", 0.6139, 0.3811, 0.0403], ["Ge", 0.8726, 0.1282, 0.0436], ["Ge", 0.6272, 0.8689, 0.048], ["Ge", 0.8629, 0.6235, 0.0432], ["Ge", 0.0184, 0.2353, 0.998], ["Ge", 0.2418, 0.0412, 0.9676], ["Ge", 0.9906, 0.7794, 0.0128], ["Ge", 0.2648, 0.4942, 0.0087], ["Ge", 0.4638, 0.2749, 0.9912], ["Ge", 0.7607, 0.9797, 0.9999], ["Ge", 0.5392, 0.7171, 0.0011], ["Ge", 0.6929, 0.5481, 0.9947], ["Sc", 0.1866, 0.7348, 0.9305], ["O", 0.7742, 0.6246, 0.8094], ["O", 0.4255, 0.7858, 0.8093], ["O", 0.3404, 0.1205, 0.6905], ["Sc", 0.6188, 0.1306, 0.5641], ["Sc", 0.131, 0.9341, 0.5674], ["O", 0.2136, 0.6296, 0.792], ["O", 0.5431, 0.9768, 0.8699], ["Sc", 0.8713, 0.7352, 0.7737], ["O", 0.2136, 0.8952, 0.9536], ["Sc", 0.986, 0.0062, 0.6692], ["O", 0.2085, 0.9086, 0.8356], ["Sc", 0.4048, 0.3295, 0.8121], ["O", 0.35, 0.3867, 0.977], ["O", 0.2465, 0.0627, 0.5884], ["O", 0.2203, 0.5766, 0.9632], ["O", 0.7189, 0.3809, 0.7782], ["O", 0.8926, 0.8912, 0.9876], ["O", 0.3545, 0.4339, 0.5926], ["O", 0.7813, 0.203, 0.5302], ["Sc", 0.4097, 0.0485, 0.6256], ["Sc", 0.2922, 0.4733, 0.9105], ["Al", 0.2384, 0.0444, 0.8108], ["Sc", 0.9596, 0.3647, 0.8995], ["Sc", 0.9119, 0.1216, 0.5771], ["O", 0.5589, 0.7338, 0.5741], ["O", 0.3465, 0.14, 0.8295], ["O", 0.7891, 0.7896, 0.5613], ["O", 0.4466, 0.1958, 0.5866], ["O", 0.4602, 0.4765, 0.5059], ["O", 0.483, 0.364, 0.675], ["O", 0.9131, 0.5285, 0.8712], ["O", 0.4555, 0.5073, 0.8127], ["O", 0.3244, 0.3367, 0.8711], ["O", 0.9989, 0.3351, 0.8142], ["Sc", 0.3382, 0.3034, 0.7076], ["O", 0.5035, 0.7827, 0.9515], ["O", 0.0137, 0.3681, 0.7184], ["Sc", 0.0198, 0.2297, 0.7632], ["O", 0.7016, 0.9858, 0.9484], ["Sc", 0.4244, 0.8334, 0.5484], ["O", 0.7568, 0.4451, 0.684], ["O", 0.1066, 0.1184, 0.9758], ["O", 0.0855, 0.1359, 0.7058], ["O", 0.0584, 0.2217, 0.8889], ["O", 0.5964, 0.7218, 0.862], ["Sc", 0.7011, 0.2375, 0.8196], ["O", 0.4606, 0.5228, 0.9042], ["O", 0.1696, 0.6134, 0.4869], ["O", 0.2325, 0.3425, 0.7793], ["O", 0.6093, 0.106, 0.4913], ["Sc", 0.7661, 0.4248, 0.6185], ["O", 0.2564, 0.3072, 0.5192], ["O", 0.8262, 0.4777, 0.5593], ["O", 0.9706, 0.9873, 0.5222], ["O", 0.7804, 0.7706, 0.911], ["O", 0.9628, 0.9652, 0.8723], ["Sc", 0.2755, 0.7982, 0.78], ["O", 0.7456, 0.8665, 0.7866], ["O", 0.1872, 0.7967, 0.6007], ["Sc", 0.5218, 0.1036, 0.7316], ["O", 0.2489, 0.8336, 0.5165], ["Sc", 0.7276, 0.1141, 0.6592], ["O", 0.8478, 0.6659, 0.7149], ["O", 0.336, 0.6578, 0.554], ["O", 0.9951, 0.5619, 0.7842], ["Sc", 0.3049, 0.4854, 0.5346], ["O", 0.6827, 0.4639, 0.8552], ["Sc", 0.717, 0.6204, 0.5631], ["Sc", 0.5802, 0.4001, 0.9013], ["Al", 0.0593, 0.8735, 0.8414], ["O", 0.6772, 0.188, 0.715], ["O", 0.9533, 0.3333, 0.9622], ["Al", 0.1702, 0.6919, 0.5578], ["O", 0.5819, 0.547, 0.7328], ["O", 0.8325, 0.9984, 0.6974], ["O", 0.1259, 0.4494, 0.8791], ["Sc", 0.8713, 0.462, 0.8122], ["Sc", 0.5731, 0.8953, 0.8091], ["O", 0.5238, 0.6656, 0.664], ["Sc", 0.0342, 0.2786, 0.6583], ["Sc", 0.4323, 0.6477, 0.8539], ["O", 0.0078, 0.4288, 0.5008], ["O", 0.8483, 0.829, 0.4775], ["O", 0.8237, 0.2537, 0.8671], ["O", 0.9023, 0.1667, 0.6431], ["Sc", 0.1999, 0.499, 0.6441], ["O", 0.1383, 0.5406, 0.5758], ["O", 0.6294, 0.0863, 0.7918], ["O", 0.7733, 0.6102, 0.6246], ["Sc", 0.0957, 0.6004, 0.8448], ["Sc", 0.6169, 0.8584, 0.9106], ["Sc", 0.1674, 0.2915, 0.8447], ["O", 0.747, 0.037, 0.5943], ["O", 0.1441, 0.9225, 0.6832], ["Sc", 0.7504, 0.6162, 0.8799], ["Al", 0.9079, 0.835, 0.5297], ["Sc", 0.6241, 0.5338, 0.7965], ["O", 0.6702, 0.2586, 0.6138], ["O", 0.2085, 0.3106, 0.6459], ["Sc", 0.452, 0.1319, 0.8834], ["O", 0.0254, 0.7286, 0.96], ["O", 0.5956, 0.4921, 0.5942], ["Sc", 0.9338, 0.5205, 0.6922], ["Sc", 0.9514, 0.1339, 0.8509], ["O", 0.5329, 0.9298, 0.7438], ["O", 0.2644, 0.985, 0.7591], ["O", 0.2871, 0.4707, 0.7088], ["O", 0.8723, 0.1412, 0.7873], ["Sc", 0.9271, 0.8452, 0.9209], ["O", 0.0382, 0.7656, 0.541], ["O", 0.9591, 0.4272, 0.6336], ["O", 0.6755, 0.8244, 0.6609], ["O", 0.4739, 0.8847, 0.4914], ["O", 0.049, 0.2527, 0.5801], ["Sc", 0.4172, 0.5937, 0.7077], ["O", 0.5486, 0.2676, 0.8517], ["O", 0.1292, 0.1238, 0.4854], ["O", 0.1076, 0.1294, 0.8095], ["O", 0.556, 0.0393, 0.6655], ["O", 0.3161, 0.6236, 0.6462], ["O", 0.5291, 0.2556, 0.94], ["O", 0.2648, 0.6415, 0.8813], ["O", 0.7062, 0.5107, 0.939], ["Sc", 0.2372, 0.2362, 0.5826], ["Sc", 0.2462, 0.7863, 0.662], ["O", 0.333, 0.1027, 0.9293], ["Sc", 0.5055, 0.346, 0.6123], ["O", 0.9978, 0.9844, 0.6046], ["Sc", 0.5149, 0.853, 0.6861], ["Sc", 0.6992, 0.6455, 0.6798], ["Sc", 0.9948, 0.43, 0.5644], ["O", 0.012, 0.8224, 0.7917], ["Sc", 0.7706, 0.0216, 0.7582], ["Sc", 0.457, 0.6088, 0.6047], ["Sc", 0.1504, 0.5014, 0.7521], ["Al", 0.2146, 0.0409, 0.7099], ["O", 0.0976, 0.584, 0.689], ["O", 0.6584, 0.6337, 0.4877], ["O", 0.3854, 0.8787, 0.6412], ["O", 0.4695, 0.2729, 0.7523], ["O", 0.0561, 0.7539, 0.8798], ["O", 0.5241, 0.9734, 0.5756], ["Sc", 0.67, 0.8706, 0.5995], ["O", 0.3488, 0.755, 0.7193], ["Sc", 0.6299, 0.3649, 0.7183]]}, "structure_after_r2scan": {"lattice_angstrom": [[11.361, 0.0, 0.0], [0.0, 11.361, 0.0], [0.0, 0.0, 30.796]], "sites_fractional": [["Ge", 0.0112, 0.0185, 0.4644], ["Ge", 0.2195, 0.2347, 0.4655], ["Ge", 0.0399, 0.5187, 0.4581], ["Ge", 0.2309, 0.7496, 0.4654], ["Ge", 0.514, 0.9972, 0.4564], ["Ge", 0.7244, 0.2062, 0.4738], ["Ge", 0.5319, 0.5347, 0.4628], ["Ge", 0.7381, 0.733, 0.4511], ["Ge", 0.136, 0.3763, 0.4122], ["Ge", 0.3691, 0.1246, 0.4204], ["Ge", 0.1139, 0.8734, 0.4171], ["Ge", 0.3841, 0.6434, 0.4191], ["Ge", 0.6288, 0.3696, 0.4238], ["Ge", 0.8693, 0.1256, 0.4196], ["Ge", 0.6294, 0.876, 0.4084], ["Ge", 0.8818, 0.6155, 0.414], ["Ge", 0.9977, 0.2518, 0.3704], ["Ge", 0.248, 0.9983, 0.3713], ["Ge", 0.9966, 0.7488, 0.3684], ["Ge", 0.2625, 0.5075, 0.3699], ["Ge", 0.4984, 0.25, 0.3729], ["Ge", 0.7573, 0.0035, 0.3676], ["Ge", 0.4991, 0.7538, 0.3666], ["Ge", 0.7509, 0.4891, 0.3709], ["Ge", 0.125, 0.125, 0.3228], ["Ge", 0.375, 0.375, 0.3228], ["Ge", 0.125, 0.625, 0.3228], ["Ge", 0.375, 0.875, 0.3228], ["Ge", 0.625, 0.125, 0.3228], ["Ge", 0.875, 0.375, 0.3228], ["Ge", 0.625, 0.625, 0.3228], ["Ge", 0.875, 0.875, 0.3228], ["Ge", 0.0, 0.0, 0.2767], ["Ge", 0.25, 0.25, 0.2767], ["Ge", 0.0, 0.5, 0.2767], ["Ge", 0.25, 0.75, 0.2767], ["Ge", 0.5, 0.0, 0.2767], ["Ge", 0.75, 0.25, 0.2767], ["Ge", 0.5, 0.5, 0.2767], ["Ge", 0.75, 0.75, 0.2767], ["Ge", 0.125, 0.375, 0.2306], ["Ge", 0.375, 0.125, 0.2306], ["Ge", 0.125, 0.875, 0.2306], ["Ge", 0.375, 0.625, 0.2306], ["Ge", 0.625, 0.375, 0.2306], ["Ge", 0.875, 0.125, 0.2306], ["Ge", 0.625, 0.875, 0.2306], ["Ge", 0.875, 0.625, 0.2306], ["Ge", 0.0, 0.25, 0.1845], ["Ge", 0.25, 0.0, 0.1845], ["Ge", 0.0, 0.75, 0.1845], ["Ge", 0.25, 0.5, 0.1845], ["Ge", 0.5, 0.25, 0.1845], ["Ge", 0.75, 0.0, 0.1845], ["Ge", 0.5, 0.75, 0.1845], ["Ge", 0.75, 0.5, 0.1845], ["Ge", 0.125, 0.125, 0.1383], ["Ge", 0.375, 0.375, 0.1383], ["Ge", 0.125, 0.625, 0.1383], ["Ge", 0.375, 0.875, 0.1383], ["Ge", 0.625, 0.125, 0.1383], ["Ge", 0.875, 0.375, 0.1383], ["Ge", 0.625, 0.625, 0.1383], ["Ge", 0.875, 0.875, 0.1383], ["Ge", 0.9995, 0.0063, 0.0892], ["Ge", 0.2502, 0.249, 0.0922], ["Ge", 0.9938, 0.4999, 0.0916], ["Ge", 0.2547, 0.7499, 0.092], ["Ge", 0.4959, 0.0018, 0.0893], ["Ge", 0.7456, 0.254, 0.0884], ["Ge", 0.5015, 0.4978, 0.093], ["Ge", 0.7485, 0.7487, 0.0937], ["Ge", 0.1196, 0.3714, 0.0486], ["Ge", 0.3646, 0.1249, 0.0409], ["Ge", 0.129, 0.8695, 0.0448], ["Ge", 0.3839, 0.6271, 0.0474], ["Ge", 0.6124, 0.3785, 0.0401], ["Ge", 0.8695, 0.1293, 0.0412], ["Ge", 0.6224, 0.8684, 0.0471], ["Ge", 0.8488, 0.6077, 0.045], ["Ge", 0.0141, 0.2424, 0.9984], ["Ge", 0.2432, 0.0504, 0.9792], ["Ge", 0.9714, 0.7554, 0.0143], ["Ge", 0.2602, 0.4888, 0.0087], ["Ge", 0.4607, 0.2757, 0.9934], ["Ge", 0.7598, 0.975, 0.9997], ["Ge", 0.5372, 0.7146, 0.0012], ["Ge", 0.6836, 0.5425, 0.9936], ["Sc", 0.1749, 0.722, 0.9323], ["O", 0.7492, 0.6138, 0.8068], ["O", 0.4137, 0.7769, 0.809], ["O", 0.3239, 0.1136, 0.6887], ["Sc", 0.6022, 0.1252, 0.5618], ["Sc", 0.1193, 0.9271, 0.5648], ["O", 0.1914, 0.6245, 0.7896], ["O", 0.5342, 0.9701, 0.87], ["Sc", 0.8462, 0.7228, 0.7726], ["O", 0.1939, 0.8986, 0.9896], ["Sc", 0.9702, 0.9982, 0.6657], ["O", 0.1882, 0.9014, 0.8321], ["Sc", 0.39, 0.3175, 0.8121], ["O", 0.3425, 0.379, 0.9781], ["O", 0.2302, 0.056, 0.5872], ["O", 0.2062, 0.5644, 0.9624], ["O", 0.6972, 0.3682, 0.7771], ["O", 0.8889, 0.8807, 0.9925], ["O", 0.3412, 0.4315, 0.5902], ["O", 0.7722, 0.198, 0.5284], ["Sc", 0.393, 0.0416, 0.6236], ["Sc", 0.2734, 0.4675, 0.9073], ["Al", 0.2215, 0.038, 0.8087], ["Sc", 0.9461, 0.3662, 0.8979], ["Sc", 0.8975, 0.1141, 0.5742], ["O", 0.545, 0.7273, 0.5716], ["O", 0.3341, 0.1245, 0.8295], ["O", 0.7795, 0.7817, 0.5598], ["O", 0.4286, 0.1903, 0.585], ["O", 0.451, 0.479, 0.5059], ["O", 0.4638, 0.355, 0.6739], ["O", 0.8964, 0.5261, 0.8663], ["O", 0.437, 0.4967, 0.8137], ["O", 0.3028, 0.3259, 0.87], ["O", 0.9813, 0.3275, 0.8092], ["Sc", 0.3192, 0.296, 0.7079], ["O", 0.4981, 0.7815, 0.9522], ["O", 0.996, 0.3573, 0.7152], ["Sc", 0.9994, 0.218, 0.7596], ["O", 0.7242, 0.9709, 0.9446], ["Sc", 0.4132, 0.8291, 0.545], ["O", 0.7371, 0.4353, 0.6815], ["O", 0.1087, 0.1306, 0.9764], ["O", 0.0703, 0.1278, 0.7029], ["O", 0.0416, 0.2239, 0.8861], ["O", 0.5839, 0.7169, 0.8637], ["Sc", 0.6812, 0.2261, 0.8193], ["O", 0.445, 0.5104, 0.9039], ["O", 0.1625, 0.6077, 0.4847], ["O", 0.2203, 0.333, 0.7763], ["O", 0.5994, 0.1048, 0.489], ["Sc", 0.7497, 0.415, 0.616], ["O", 0.2476, 0.3024, 0.5169], ["O", 0.8093, 0.468, 0.5563], ["O", 0.965, 0.9812, 0.5197], ["O", 0.7728, 0.7567, 0.9109], ["O", 0.9484, 0.9626, 0.8727], ["Sc", 0.2658, 0.7896, 0.7785], ["O", 0.7305, 0.8618, 0.7843], ["O", 0.1673, 0.7891, 0.5997], ["Sc", 0.5015, 0.0941, 0.7288], ["O", 0.2418, 0.8392, 0.5132], ["Sc", 0.7112, 0.1059, 0.6566], ["O", 0.8257, 0.6547, 0.7134], ["O", 0.3171, 0.655, 0.5522], ["O", 0.9704, 0.5486, 0.7786], ["Sc", 0.2916, 0.4813, 0.5317], ["O", 0.663, 0.4554, 0.8543], ["Sc", 0.7042, 0.613, 0.5615], ["Sc", 0.566, 0.3889, 0.9013], ["Al", 0.0438, 0.8659, 0.8447], ["O", 0.6599, 0.1763, 0.7133], ["O", 0.9509, 0.3383, 0.9611], ["Al", 0.1529, 0.6814, 0.5584], ["O", 0.5601, 0.5343, 0.7311], ["O", 0.8173, 0.9919, 0.6949], ["O", 0.1089, 0.4536, 0.8733], ["Sc", 0.8505, 0.4494, 0.8093], ["Sc", 0.5586, 0.8922, 0.8075], ["O", 0.507, 0.6587, 0.6619], ["Sc", 0.0187, 0.2701, 0.6554], ["Sc", 0.4219, 0.6407, 0.8552], ["O", 0.9996, 0.4257, 0.4991], ["O", 0.835, 0.83, 0.4767], ["O", 0.8096, 0.2543, 0.8643], ["O", 0.887, 0.1575, 0.6399], ["Sc", 0.184, 0.4907, 0.6422], ["O", 0.1227, 0.5315, 0.5749], ["O", 0.6097, 0.077, 0.7905], ["O", 0.7636, 0.6004, 0.6226], ["Sc", 0.0625, 0.6103, 0.8385], ["Sc", 0.6119, 0.8507, 0.9098], ["Sc", 0.1463, 0.2947, 0.8404], ["O", 0.7302, 0.0312, 0.5915], ["O", 0.1266, 0.9141, 0.6821], ["Sc", 0.7337, 0.6077, 0.8779], ["Al", 0.8977, 0.8294, 0.5281], ["Sc", 0.6025, 0.5199, 0.7944], ["O", 0.6524, 0.2504, 0.6117], ["O", 0.1926, 0.3031, 0.6428], ["Sc", 0.4332, 0.1161, 0.8841], ["O", 0.0148, 0.7236, 0.9609], ["O", 0.5813, 0.4864, 0.5938], ["Sc", 0.915, 0.5116, 0.69], ["Sc", 0.9361, 0.1312, 0.8491], ["O", 0.5166, 0.9214, 0.7418], ["O", 0.2493, 0.9783, 0.757], ["O", 0.2678, 0.4632, 0.7064], ["O", 0.8542, 0.1312, 0.7858], ["Sc", 0.9085, 0.8462, 0.9237], ["O", 0.0283, 0.7573, 0.5371], ["O", 0.9409, 0.4176, 0.631], ["O", 0.6594, 0.8161, 0.6572], ["O", 0.4726, 0.8795, 0.4891], ["O", 0.0342, 0.2447, 0.5772], ["Sc", 0.3993, 0.5843, 0.7047], ["O", 0.531, 0.2548, 0.8529], ["O", 0.1222, 0.1199, 0.4825], ["O", 0.092, 0.1248, 0.8072], ["O", 0.5394, 0.0308, 0.6635], ["O", 0.2995, 0.6168, 0.6442], ["O", 0.5115, 0.243, 0.9409], ["O", 0.2577, 0.643, 0.8834], ["O", 0.6953, 0.5011, 0.9383], ["Sc", 0.2227, 0.2295, 0.5801], ["Sc", 0.2288, 0.7784, 0.6606], ["O", 0.3206, 0.054, 0.9312], ["Sc", 0.4884, 0.3401, 0.611], ["O", 0.9815, 0.9746, 0.6014], ["Sc", 0.4992, 0.8447, 0.6834], ["Sc", 0.6819, 0.6361, 0.6762], ["Sc", 0.9785, 0.421, 0.5623], ["O", 0.9885, 0.7757, 0.8045], ["Sc", 0.7496, 0.0181, 0.7548], ["Sc", 0.4408, 0.6037, 0.6021], ["Sc", 0.1311, 0.4936, 0.7497], ["Al", 0.1986, 0.033, 0.7077], ["O", 0.0789, 0.5749, 0.6865], ["O", 0.6501, 0.6314, 0.4861], ["O", 0.3675, 0.8719, 0.6398], ["O", 0.4526, 0.263, 0.7515], ["O", 0.0509, 0.7556, 0.8855], ["O", 0.5073, 0.9685, 0.5736], ["Sc", 0.6562, 0.8639, 0.5961], ["O", 0.3324, 0.746, 0.7178], ["Sc", 0.611, 0.3551, 0.7161]]}, "definitions": "The barrier for holes is the channel's valence edge less the insulator's, and that for electrons is the insulator's conduction edge less the channel's. By our own rule, the glass's valence edge passes over one filled level for every 20 anions, which in oxides usually puts it 0.2 to 0.7 eV under the highest, and with nitrogen can put it further. Its conduction edge passes over up to as many empty levels that are spread over fewer than ten atoms.", "run_times": ["r²SCAN and HSE06 on the channel's crystal in our DFT code (8 atoms): 44 s on 16 vCPUs (Intel Xeon).", "melt, quench and vibrations of the glass with PET-MAD, 6 runs (105 atoms): 1,690 to 1,758 s each on 4 vCPUs (AMD EPYC).", "r²SCAN relaxation of the glass in our DFT code, 6 runs (105 atoms): 90 to 302 s each on 16 vCPUs (AMD EPYC, Intel Xeon).", "levels of the glass in our DFT code, once with HSE06 and twice with dielectric-dependent PBE0, 6 runs (105 atoms): 228 to 776 s each on 16 vCPUs (AMD EPYC, Intel Xeon).", "melt and quench of the insulator on the channel with PET-MAD, 10 runs (234 atoms): 548 to 1,696 s each on 16 vCPUs (AMD EPYC, Intel Xeon).", "r²SCAN relaxation of the stack in our DFT code, 10 runs (234 atoms): 271 to 875 s each on 16 vCPUs (AMD EPYC, Intel Xeon)."]}